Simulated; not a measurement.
{"formula": "C18H20N4O8", "space_group": "P-1", "property": "band gap", "method": {"name": "HSE06, without phonons or spin–orbit coupling, but for the values that name the coupling", "program": "dft", "known_error": ""}, "notes": ["HSE06's band edges were sought on its k-mesh, at points where the ground state's bands lie at or near their edges, and where its own levels pointed to a narrower gap. So a place that symmetry doesn't fix is usually taken from those bands, and is only rough.", "Coordinates of k are in the reciprocal axes of the conventional cell."], "structure": {"cell": {"a": 3.592, "b": 9.608, "c": 13.049, "alpha": 93.01, "beta": 91.54, "gamma": 90.35}, "sites": [["C", "2i", -0.012, 0.1907, 0.2275], ["C", "2i", 0.0778, 0.0556, 0.1889], ["C", "2i", 0.1334, 0.0363, 0.6566], ["C", "2i", 0.1578, 0.792, 0.677], ["C", "2i", 0.2161, 0.9064, 0.6161], ["C", "2i", 0.3107, 0.5804, 0.3782], ["C", "2i", 0.3263, 0.668, 0.0715], ["C", "2i", 0.3936, 0.4813, 0.4589], ["C", "2i", 0.4399, 0.5215, 0.046], ["H", "2i", 0.0345, 0.2776, 0.1798], ["H", "2i", 0.0671, 0.8476, 0.2181], ["H", "2i", 0.1745, 0.1318, 0.6181], ["H", "2i", 0.2279, 0.6878, 0.6488], ["H", "2i", 0.1554, 0.5891, 0.2353], ["H", "2i", 0.2756, 0.9302, 0.0694], ["H", "2i", 0.3262, 0.8923, 0.5399], ["H", "2i", 0.2849, 0.3758, 0.4488], ["H", "2i", 0.2953, 0.1124, 0.0565], ["H", "2i", 0.4177, 0.4477, 0.1059], ["O", "2i", 0.163, 0.6901, 0.1568], ["O", "2i", 0.166, 0.5184, 0.2938], ["O", "2i", 0.3744, 0.7054, 0.3899], ["O", "2i", 0.3856, 0.7611, 0.0107], ["N", "2i", 0.0055, 0.9471, 0.2482], ["N", "2i", 0.2314, 0.0301, 0.0987]], "relaxed_in": "r²SCAN+rVV10", "starting_structure": "a measured one from the Crystallography Open Database"}, "values": {"band_gap_eV": 3.01, "gap_type": "indirect", "valence_top_at": "near k = (0.24, 0.16, 0.09)", "conduction_bottom_at": "Γ", "least_direct_gap_eV": 3.05, "least_direct_gap_at": "zone-boundary point k = (0, 0.5, 0)", "band_gap_with_spin_orbit_eV": 3.01}, "ground_state": {"method": "r²SCAN+rVV10", "program": "dft", "energy_above_hull_meV_per_atom": 185, "band_gap_eV": 2.21, "magnetic_order": "none"}, "notes_on_the_results": {"notes": ["Spin–orbit coupling doesn't change the gap in r²SCAN on this structure, and so is taken not to change HSE06's.", "The remaining notes are on the crystal's structure and ground state.", "Its volume ends 8% smaller than in the measured structure from which it began. The calculation leaves out thermal and zero-point expansion."]}, "run_times": {"this_property": ["HSE06 single point with band energies (50 atoms, 24 k-points, bands at 5 k-points): 27 s on 32 vCPUs (Intel Xeon).", "r²SCAN single point, 2 runs (50 atoms): 10 s (24 k-points) and 28 s (96 k-points) on 16 vCPUs.", "r²SCAN single point with band energies, 3 runs (50 atoms, 24 k-points): from 29 s (bands at 15 k-points) to 33 s (bands at 122 k-points) on 16 vCPUs (Intel Xeon), summing to 92 s.", "r²SCAN+SOC single point with band energies (50 atoms, 24 k-points, with a search for the band edges over many further k-points): 36 s on 16 vCPUs (AMD EPYC).", "Together these used 59 vCPU-minutes.", "Of these, the runs added for a study of the band edges with spin–orbit coupling (methods run: r²SCAN, r²SCAN+SOC) used 44 vCPU-minutes.", "A calculation may also rest on runs that weren't added for it."]}}